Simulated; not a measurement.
{"formula": "Ti4Mn5Al", "space_group": "P4/mmm", "property": "plasma frequency and Fermi velocity", "method": {"name": "r²SCAN", "program": "The DFT code and BoltzTraP2 26.3.1", "known_error": "In our tests on 28 metals, its plasma frequencies missed the measured ones by 13% in the median and were mostly too high, most of all in the magnets Fe and FeSn, at 1.7 and 2.6 times the measured."}, "notes": ["BoltzTraP2 interpolated the bands from 904 irreducible k-points. The sums over the Fermi surface are at 300 K, without spin–orbit coupling. The plasma frequency is Drude's, unscreened. All electrons are taken to have one mean free path λ, which isn't calculated. Correlations that make electrons heavier are left out.", "These are the figures of the magnetic order that is given, and can change much with that order.", "The remaining notes are on the crystal's structure and ground state.", "r²SCAN can give a metal moments that are too large, or that the real one lacks, and can choose the wrong order."], "caution": "The crystal's structure or ground state is in some doubt; see the notes after the results.", "structure": {"cell": {"a": 3.045, "c": 14.974}, "sites": [["Ti", "2g", 0, 0, 0.101], ["Ti", "2g", 0, 0, 0.299], ["Mn", "1c", 0.5, 0.5, 0], ["Mn", "2h", 0.5, 0.5, 0.2013], ["Mn", "2h", 0.5, 0.5, 0.4008], ["Al", "1b", 0, 0, 0.5]], "relaxed_in": "r²SCAN", "starting_structure": "a calculated one from the Alexandria database"}, "values": {"plasma_frequency_eV": 3.95, "rms_fermi_velocity_1e5_m_per_s": 3.18, "resistivity_times_mean_free_path_1e-16_ohm_m2": 11.0, "lowest_plasma_frequency_eV": 2.1, "highest_plasma_frequency_eV": 4.6, "resistivity_times_mean_free_path_along_best_axis_1e-16_ohm_m2": 8.23, "resistivity_times_mean_free_path_along_worst_axis_1e-16_ohm_m2": 33.8, "spin_polarisation_of_current_percent": -34}, "ground_state": {"method": "r²SCAN", "program": "dft", "energy_above_hull_meV_per_atom": 54, "magnetic_order": "ferrimagnetic", "kind_of_order_is_decided_in_this_method": false}, "notes_on_the_results": {"notes": ["The plasma frequency is 4.60 eV in the ab plane and 2.10 along c, with a root mean square of 3.95.", "The resistivity times λ is 8.23 × 10⁻¹⁶ Ω m² in the ab plane and 33.8 along c, with a harmonic mean of 11.0.", "The mean plasma frequency is 2.27 eV for the majority spin and 3.23 eV for the minority spin, which add in squares. In these sums the two spins have 0.13 and 0.68 states per eV and atom, with root-mean-square velocities of 4.52 and 2.85 × 10⁵ m/s. With one relaxation time, the current's spin polarisation is 34%, in favour of the minority spin.", "The remaining notes are on the crystal's structure and ground state.", "The magnetic order is undecided, since the lowest states are too close to rank with confidence."]}, "run_times": {"this_property": ["r²SCAN single point with band energies, 8 runs (10 atoms, 676 k-points, spin-polarised): from 13 s (bands at 144 k-points) to 26 s (bands at 452 k-points) on 16 vCPUs (AMD EPYC), summing to 2.9 min.", "BoltzTraP2, band interpolation and Boltzmann transport, 4 runs (10 atoms, 23 bands): from 5 s (70 irreducible k-points) to 12 s (904 irreducible k-points) on 4 vCPUs (AMD EPYC), summing to 29 s.", "Together these used 48 vCPU-minutes."]}}